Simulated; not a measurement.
{"series": "Zn(iPr-amd)(C2H5)* → Zn(iPr-amd)* + C2H5* (iPr-amd is N,N'-diisopropylacetamidinate, C8H17N2), on the clean faces of conductors", "what_changes": "the face", "about": "These values are gathered from the members' own records, and the series may have further members that aren't given here. A pair of members is compared in the methods that have both. The methods disagree on it if two put it in opposite orders, each by more than any stated margin, and it's otherwise too close to tell if one is within that margin. Signs are counted likewise. A percentage is null where the mean size is within the margin. Agreement between methods doesn't show that they're right.", "quantities": [{"quantity": "the reaction's energy, in eV", "methods_and_checks": ["Plane-wave PAW DFT. rev-vdW-DF2 made the structures and vibrations, from starts that learned potentials proposed, and r²SCAN+rVV10, optB88-vdW and RPBE are single points on those structures. optB88-vdW is close kin to rev-vdW-DF2, so their agreement shows little, and RPBE has no dispersion, so it binds large fragments too weakly. A star marks what is adsorbed. Each fragment is alone in its cell on a clean face, where a film that grows is crowded and rough. Energies are electronic, with no zero-point energy unless they say so. Against 9 binding energies of H, O and small molecules on Ru, Rh and Ir, derived from measurements, the mean absolute error was 0.33 eV (29% of the mean size) in rev-vdW-DF2, 0.49 (43%) in r²SCAN+rVV10, 0.33 (29%) in optB88-vdW and 0.29 (25%) in RPBE. In rev-vdW-DF2, all of them were too strong. RPBE's error is mostly that of NH₃ and two alkanes, which it binds too weakly or not at all. In rev-vdW-DF2, 7 differences between them of over 0.2 eV (0.61 on average) were 25% off, and 100% had the right sign. So rev-vdW-DF2 missed our pass mark (0.2 eV and 25%, with differences under 50% off and 85% right in sign). Trends between faces are barely tested. No measured case had a halogen, a precursor or a large ligand, or was on Mo or a compound. In all 26 whole reactions that were checked against tabulated enthalpies (of metal halides, carbonyls and RuO₄), all four methods put the way from the gaseous precursor to the film too far uphill, by a mean 1.6 to 1.9 eV a molecule (47% to 57% of the mean size). Their spread doesn't show this error, and how it's shared among the steps is unknown."], "members": [{"member": "Co(0001)", "rev-vdW-DF2": -0.22, "r²SCAN+rVV10": -0.36, "optB88-vdW": -0.04, "RPBE": 0.1}, {"member": "Cu(111)", "rev-vdW-DF2": 0.0, "r²SCAN+rVV10": 0.01, "optB88-vdW": 0.05, "RPBE": -0.69}], "agreement": {"margin": 0.05, "all methods but RPBE": {"on_each_member's_sign": {"agree": 0, "disagree": 0, "too_close_to_tell": 2}, "on_each_pair's_order": {"agree": 1, "disagree": 0}}, "all methods": {"on_each_member's_sign": {"agree": 0, "disagree": 1, "too_close_to_tell": 1}, "on_each_pair's_order": {"agree": 0, "disagree": 1}}, "r²SCAN+rVV10 against rev-vdW-DF2": {"on_each_member's_sign": {"agree": 1, "disagree": 0, "too_close_to_tell": 1}, "on_each_pair's_order": {"agree": 1, "disagree": 0}, "mean_difference": -0.065, "mean_absolute_difference_as_percent_of_the_mean_size": 68.2, "mean_absolute_difference_in_changes_between_members_as_percent_of_their_mean_size": 68.2}, "optB88-vdW against rev-vdW-DF2": {"on_each_member's_sign": {"agree": 0, "disagree": 0, "too_close_to_tell": 2}, "on_each_pair's_order": {"agree": 1, "disagree": 0}, "mean_difference": 0.115, "mean_absolute_difference_as_percent_of_the_mean_size": 104.5, "mean_absolute_difference_in_changes_between_members_as_percent_of_their_mean_size": 59.1}, "RPBE against rev-vdW-DF2": {"on_each_member's_sign": {"agree": 0, "disagree": 1, "too_close_to_tell": 1}, "on_each_pair's_order": {"agree": 0, "disagree": 1}, "mean_difference": -0.185, "mean_absolute_difference_as_percent_of_the_mean_size": 459.1, "mean_absolute_difference_in_changes_between_members_as_percent_of_their_mean_size": 459.1}}}, {"quantity": "the barrier, as the rise from the reactants to the highest of them, the top and the products, in eV", "methods_and_checks": ["Plane-wave PAW DFT. rev-vdW-DF2 made the structures and vibrations, from starts that learned potentials proposed, and r²SCAN+rVV10, optB88-vdW and RPBE are single points on those structures. optB88-vdW is close kin to rev-vdW-DF2, so their agreement shows little, and RPBE has no dispersion, so it binds large fragments too weakly. A star marks what is adsorbed. Each fragment is alone in its cell on a clean face, where a film that grows is crowded and rough. Energies are electronic, with no zero-point energy unless they say so. Against 15 barriers of small molecules on Ru, Rh, Ir and NiAl, derived from measurements (three are those of functionals that match molecular beams, one of them RPBE), the mean absolute error was 0.41 eV (46% of the mean size) in rev-vdW-DF2, 0.50 (55%) in r²SCAN+rVV10, 0.35 (39%) in optB88-vdW and 0.16 (18%) in RPBE. On average rev-vdW-DF2 put the 7 from the gas 0.56 eV (77%) too low, the 5 splittings on the surface 0.29 eV (31%) too low and the 3 recombinations 0.28 eV (22%) too high. In rev-vdW-DF2, 29 differences between them of over 0.2 eV (0.87 on average) were 58% off, and 86% had the right sign. So rev-vdW-DF2 missed our pass mark (0.2 eV and 25%, with differences under 50% off and 85% right in sign). RPBE met it. Trends between faces are barely tested. No measured case had a halogen, a precursor or a large ligand, or was on Mo or a silicide. In all 26 whole reactions that were checked against tabulated enthalpies (of metal halides, carbonyls and RuO₄), all four methods put the way from the gaseous precursor to the film too far uphill, by a mean 1.6 to 1.9 eV a molecule (47% to 57% of the mean size). Their spread doesn't show this error, and how it's shared among the steps is unknown."], "members": [{"member": "Co(0001)", "rev-vdW-DF2": 0.43, "r²SCAN+rVV10": 0.43, "optB88-vdW": 0.5, "RPBE": 0.72}, {"member": "Cu(111)", "r²SCAN+rVV10": 0.69, "optB88-vdW": 0.66, "RPBE": 0.5}]}]}